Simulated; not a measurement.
{"formula": "NaTlAc2Te4", "space_group": "P2/m", "property": "effective masses", "method": {"name": "r²SCAN+rVV10 without spin–orbit coupling or phonons, as the bare bands' conductivity masses, averaged over each edge's carriers at 300 K", "program": "The DFT code and BoltzTraP2 26.3.1", "known_error": "In our tests against HSE06 with spin–orbit coupling, r²SCAN's mean masses were 8% off for the electrons of 12 semiconductors and 13% off for the holes of nine, which were mostly too light."}, "notes": ["A carrier's mass is the harmonic mean over directions.", "The distance to the next band is the least at one k-point, among the states within 0.1 eV of the edge.", "Spin–orbit coupling on its heavy atoms can change the masses markedly.", "Coordinates of k are in the reciprocal axes of the conventional cell.", "The remaining notes are on the crystal's structure and ground state.", "The gap in r²SCAN+rVV10 is typically 20 to 30% too narrow, by our tests."], "structure": {"cell": {"a": 8.284, "b": 4.775, "c": 8.227, "beta": 109.61}, "sites": [["Na", "1a", 0, 0, 0], ["Tl", "1e", 0.5, 0.5, 0], ["Ac", "1f", 0, 0.5, 0.5], ["Ac", "1g", 0.5, 0, 0.5], ["Te", "2m", 0.2438, 0, 0.7395], ["Te", "2n", 0.2492, 0.5, 0.257]], "relaxed_in": "r²SCAN+rVV10", "starting_structure": "a calculated one from the Alexandria database"}, "values": {"electron_mass_mₑ": 0.53, "electron_masses_by_direction_mₑ": {"along a": 0.47, "along b": 0.47, "normal to the ab plane": 0.7}, "electron_density_of_states_mass_mₑ": 1.3, "effective_density_of_conduction_states_at_300_K_per_cm3": 3.5e+19, "conduction_bottom_at": "zone-boundary point k = (0.5, 0.5, −0.5)", "distance_to_the_next_conduction_band_eV": 0.0, "hole_mass_mₑ": 0.37, "hole_masses_by_direction_mₑ": {"along b": 0.3, "at 13° from [101]": 0.31, "at 12° from [10−1]": 0.61}, "hole_density_of_states_mass_mₑ": 0.36, "effective_density_of_valence_states_at_300_K_per_cm3": 5.5e+18, "valence_top_at": "zone-boundary point k = (0, 0, 0.5)", "distance_to_the_next_valence_band_eV": 0.7}, "ground_state": {"method": "r²SCAN+rVV10", "program": "dft", "energy_above_hull_meV_per_atom": 21, "magnetic_order": "none"}, "notes_on_the_results": {"notes": ["Two bands meet at the conduction bottom, to within 5 meV."]}, "run_times": {"this_property": ["r²SCAN+rVV10 single point with band energies (8 atoms, 32 k-points, bands at 52 k-points): 54 s on 4 vCPUs (Intel Xeon).", "r²SCAN+rVV10 single point with band energies, 5 runs (8 atoms, 32 k-points): from 31 s (bands at 320 k-points) to 49 s (bands at 256 k-points) on 16 vCPUs, summing to 3.5 min.", "BoltzTraP2, band interpolation and Boltzmann transport (8 atoms, 3 bands, 807 irreducible k-points): 30 s on 4 vCPUs (AMD EPYC).", "Together these used 62 vCPU-minutes."]}}